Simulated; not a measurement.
{"formula": "K2SiO3", "space_group": "P2_1/c", "property": "relaxed structure and ground state", "method": {"name": "vdW-DF2", "program": "VASP 6.6.1", "in_general": "The crystal is relaxed with density functional theory in VASP, a plane-wave PAW code, using vdW-DF2, a nonlocal van der Waals functional, with spin. DFT starts from a learned potential's guess (PET-MAD or PET-OMat) where that lies near the starting structure, and from the starting structure too where the guess goes far. A few collinear magnetic orders are tried wherever a moment survives, and the relaxation keeps the starting symmetry unless such an order lowers it. All this is at 0 K, for perfectly ordered crystals, without zero-point energy, spin–orbit coupling or a Hubbard U. VASP gives the energies, forces and stresses, and our own optimiser moves the atoms and the cell, with the stress corrected for the finite cutoff."}, "values": {"volume_Å3_per_atom": 17.45, "density_g_per_cm3": 2.45, "formation_energy_eV_per_atom": -2.549, "band_gap_eV": 3.49, "least_direct_gap_eV": 3.49, "magnetic_order": "none"}, "structure": {"cell": {"a": 6.359, "b": 12.946, "c": 15.991, "beta": 107.4}, "sites": [["K", "4e", 0.0248, 0.1168, 0.4186], ["K", "4e", 0.111, 0.1161, 0.861], ["K", "4e", 0.1174, 0.6961, 0.3012], ["K", "4e", 0.2738, 0.5854, 0.5283], ["K", "4e", 0.3419, 0.5041, 0.7798], ["K", "4e", 0.4185, 0.6403, 0.9976], ["Si", "4e", 0.1739, 0.1172, 0.6364], ["Si", "4e", 0.2733, 0.1522, 0.1021], ["Si", "4e", 0.4702, 0.2469, 0.2871], ["O", "4e", 0.0601, 0.5828, 0.851], ["O", "4e", 0.1014, 0.0634, 0.1132], ["O", "4e", 0.1306, 0.2342, 0.5844], ["O", "4e", 0.2758, 0.7311, 0.6564], ["O", "4e", 0.2862, 0.0394, 0.5822], ["O", "4e", 0.3071, 0.197, 0.3375], ["O", "4e", 0.3534, 0.1413, 0.7377], ["O", "4e", 0.3949, 0.132, 0.0283], ["O", "4e", 0.4706, 0.1704, 0.2003]], "relaxed_in": "vdW-DF2", "starting_structure": "a measured one from the Crystallography Open Database", "before_relaxation": {"space_group": "P2_1/c", "cell": {"a": 6.27, "b": 12.808, "c": 15.788, "beta": 107.47}, "sites": [["K", "4e", 0.0203, 0.1136, 0.4194], ["K", "4e", 0.1092, 0.1185, 0.8619], ["K", "4e", 0.1189, 0.6938, 0.3005], ["K", "4e", 0.2738, 0.5856, 0.5283], ["K", "4e", 0.3442, 0.5062, 0.7802], ["K", "4e", 0.4253, 0.645, 0.9961], ["Si", "4e", 0.1718, 0.1206, 0.6372], ["Si", "4e", 0.2729, 0.1506, 0.1034], ["Si", "4e", 0.467, 0.245, 0.2875], ["O", "4e", 0.0604, 0.5869, 0.8501], ["O", "4e", 0.1018, 0.0627, 0.1131], ["O", "4e", 0.1327, 0.2363, 0.5846], ["O", "4e", 0.28, 0.7324, 0.655], ["O", "4e", 0.2825, 0.0426, 0.5838], ["O", "4e", 0.3049, 0.1966, 0.3375], ["O", "4e", 0.3492, 0.1441, 0.7373], ["O", "4e", 0.3991, 0.1306, 0.0325], ["O", "4e", 0.4681, 0.1689, 0.2026]]}}, "measured": ["Measured at an unlisted temperature: a = 6.270 Å, b = 12.808 Å, c = 15.788 Å and β = 107.47° (Revue de Chimie Minerale 18, 593, 1981; COD 1530995). The relaxed volume is 3.9% larger. In the measured cell, the relaxed fractional coordinates put every atom within 0.09 Å of its measured place."], "notes_on_the_results": {"notes": ["Relaxed K₂SiO₃: space group P2_1/c, 72 atoms in the primitive cell, 17.45 Å³ per atom, 2.45 g/cm³", "Neighbours: K1 has 6 O at 2.71 to 2.95 Å. K2 has 6 O (5 at 2.75 to 2.86 and 1 at 3.26 Å). K3 has 6 O at 2.65 to 3.02 Å [2 more O at 3.56 Å]. K4 has 5 O at 2.60 to 2.92 Å [1 more O at 3.54 Å]. K5 has 6 O at 2.60 to 2.83 Å [1 more O at 3.49 Å]. K6 has 7 O at 2.79 to 3.56 Å and 2 K at 3.40 and 3.48 Å [1 more O at 3.70 Å]. Si1, Si2 and Si3 have 4 O at 1.61 to 1.71 Å [SiO₄ tetrahedron, angles 103 to 118°]. O1, O5 and O6 have 1 Si at 1.62 to 1.63 Å and 5 K at 2.60 to 3.26 Å. O2 has 1 Si at 1.63 Å and 5 K at 2.76 to 2.81 Å. O3 has 2 Si at 1.71 Å (133° apart) and 4 K (2 at 2.89 to 2.95 and 2 at 3.54 to 3.56 Å). O4 has 1 Si at 1.62 Å and 5 K (4 at 2.76 to 2.94 and 1 at 3.38 Å). O7 and O9 have 2 Si at 1.71 Å (130 to 132° apart) and 2 K at 2.65 to 2.86 Å. O8 has 1 Si at 1.61 Å and 4 K at 2.60 to 3.25 Å. The shortest Si–Si distance is 3.10 Å and K–Si 3.29 Å.", "Formation energy: −2.549 eV per atom, from bcc K (space group Im-3m), Si (space group Fd-3m) and O₂ molecules.", "Magnetism: no moments survive from a start with parallel spins.", "Band gap (vdW-DF2): 3.49 eV, direct, at Γ. The valence bands are as high at the zone-boundary point k = (0, 0.5, 0.5), to within 0.01 eV. Here k is in the reciprocal axes of the conventional cell."]}, "run_times": {"this_calculation": ["The learned potential PET-MAD, first guess at the structure, which DFT may not use (72 atoms): 20 s on 4 vCPUs (AMD EPYC).", "VASP, vdW-DF2 single point, 2 runs (72 atoms): 8.7 min (4 k-points, spin-polarised, light settings) and 20 min (20 k-points) on 32 vCPUs.", "The learned potential PET-OMat, finite-difference Hessian to precondition DFT's relaxation (72 atoms): 21 s on 4 vCPUs (Intel Xeon).", "VASP, vdW-DF2 relaxation (72 atoms, 4 k-points, 6 steps): 26 min on 32 vCPUs (AMD EPYC).", "VASP, vdW-DF2 single point with band energies (72 atoms, 8 k-points, bands at 39 k-points): 35 min on 32 vCPUs (AMD EPYC).", "Together these used 48 vCPU-hours."]}}